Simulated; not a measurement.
{"formula": "Ag2ZnGeS4", "space_group": "I-4", "property": "Raman spectrum", "method": {"name": "harmonic modes at Γ, from force constants, Born charges and Raman tensors by perturbation theory in r²SCAN, with Placzek's formula for a powder's areas at 532 nm and 300 K, off resonance", "program": "The DFT code, with our own scripts for the modes, their symmetries and their areas", "known_error": "In our tests on 40 insulators, half of 110 measured Raman lines were met within 1.4%, and nine in ten within 7%; the line of largest area was the one that is measured strongest in 8 of 10 crystals (whose spectra we took from memory), and no efficiency was set against a measured one."}, "notes": ["Strongest means of largest area. Widths aren't calculated, and a narrow line may stand taller.", "Only a few kinds of bond are examined in naming a mode's motion, so it may also stretch others.", "The remaining notes are on the crystal's structure and ground state.", "r²SCAN puts Cu's and Ag's filled d levels too high, so such a compound's gap is typically 0.6 to 1.1 eV too narrow, and can close."], "caution": "Some of these results are doubtful; see the notes after them.", "values": {"lines_allowed_by_symmetry": 15, "strongest_line_cm-1": 358, "strongest_line_percent_of_area": 45, "strongest_line_efficiency_1e-9_per_cm_per_sr": 4000, "total_efficiency_1e-9_per_cm_per_sr": 9000, "lines": [{"frequency_cm-1": 31, "symmetry": "E", "area_percent_of_strongest": null, "kinetic_energy_and_motion": "Ag 80%"}, {"frequency_cm-1": 55, "symmetry": "B", "area_percent_of_strongest": 1, "kinetic_energy_and_motion": "Ag 91%"}, {"frequency_cm-1": 63, "symmetry": "B", "area_percent_of_strongest": 12, "kinetic_energy_and_motion": "Ag 49%, Zn 24%, Ge 16%"}, {"frequency_cm-1": 94, "symmetry": "E", "area_percent_of_strongest": 4, "kinetic_energy_and_motion": "Ag 41%, Zn 29%, Ge 17%"}, {"frequency_cm-1": 148, "symmetry": "E", "area_percent_of_strongest": 5, "kinetic_energy_and_motion": "Zn 32%, Ge 27%, S 21%"}, {"frequency_cm-1": 168, "symmetry": "B", "area_percent_of_strongest": 1, "kinetic_energy_and_motion": "Zn 47%, S 26%, Ge 18%"}, {"frequency_cm-1": 216, "symmetry": "B", "area_percent_of_strongest": 15, "kinetic_energy_and_motion": "S 73%, Ge 22%"}, {"frequency_cm-1": 220, "symmetry": "E", "area_percent_of_strongest": 22, "kinetic_energy_and_motion": "S 83%"}, {"frequency_cm-1": 242, "symmetry": "A", "area_percent_of_strongest": 3, "kinetic_energy_and_motion": "S 100%"}, {"frequency_cm-1": 274, "symmetry": "A", "area_percent_of_strongest": 37, "kinetic_energy_and_motion": "S 100%"}, {"frequency_cm-1": 287, "symmetry": "E", "area_percent_of_strongest": 12, "kinetic_energy_and_motion": "S 70%, Zn 20%; stretches Zn–S"}, {"frequency_cm-1": 310, "symmetry": "B", "area_percent_of_strongest": 3, "kinetic_energy_and_motion": "S 88%; stretches Zn–S"}, {"frequency_cm-1": 358, "symmetry": "A", "area_percent_of_strongest": 100, "kinetic_energy_and_motion": "S 100%; stretches Ge–S"}, {"frequency_cm-1": 368, "symmetry": "B", "area_percent_of_strongest": 3, "kinetic_energy_and_motion": "S 73%, Ge 27%; stretches Ge–S"}, {"frequency_cm-1": 373, "symmetry": "E", "area_percent_of_strongest": 5, "kinetic_energy_and_motion": "S 73%, Ge 26%; stretches Ge–S"}], "optical_modes_by_where_symmetry_allows_them": {"Raman": "3A", "Raman and infrared": "6B + 6E"}, "mean_electronic_permittivity": 6.48}, "structure": {"cell": {"a": 5.743, "c": 10.414}, "sites": [["Ag", "2a", 0, 0, 0], ["Ag", "2c", 0, 0.5, 0.25], ["Zn", "2b", 0, 0, 0.5], ["Ge", "2d", 0, 0.5, 0.75], ["S", "8g", 0.2101, 0.2598, 0.6275]], "relaxed_in": "r²SCAN", "starting_structure": "a calculated one from the Materials Project"}, "ground_state": {"method": "r²SCAN", "program": "dft", "energy_above_hull_meV_per_atom": 0, "magnetic_order": "none"}, "notes_on_the_results": {"notes": ["Its lines under 50 cm⁻¹ aren't counted among the strongest, in the shares or in the efficiencies. They lie close to the laser's own line, and their areas go nearly as the inverse square of an unsure frequency. As calculated, and in percent of the strongest line above 50 cm⁻¹, the area is 2 at 31 cm⁻¹.", "In the vibration at 358 cm⁻¹, with the largest move of an atom taken as 0.1 Å, the first-order changes of length include +0.10 Å for Ge–S (2.23 Å long), −0.06 Å for Zn–S (2.33 Å long) and −0.03 to −0.02 Å for Ag–S (2.54 to 2.57 Å long).", "With a least direct gap of only 1.45 eV in r²SCAN, the Raman strengths are rough, and in our test a gap of 1.2 eV gave ZnO the wrong strongest line. They grow fast as a gap narrows, so any error in the gap shows in them, and a laser of 2.33 eV that is near the real gap, or above it, gives other strengths, by resonance.", "Polar modes are given at their transverse frequencies, with only the Raman area that is scattered within about 15 cm⁻¹ of those. Their longitudinal and oblique waves scatter at other frequencies, up to 396 cm⁻¹, and are left out of the lines, the total and the shares.", "A separate calculation of its harmonic spectrum, by frozen waves, found no imaginary mode at its own wavevectors."]}, "run_times": {"this_property": ["r²SCAN DFPT Γ-point phonons, permittivity and Born charges with their ground state (8 atoms, 128 k-points, further k-points of its own for the field's response): 2.9 min on 4 vCPUs (Intel Xeon Platinum 8375C).", "r²SCAN DFPT Raman tensors and χ⁽²⁾ with their ground state (8 atoms, 4×4×4 k-mesh, 7×7×7 k-mesh for the density and further k-points of its own for the field's response): 6.3 min on 16 vCPUs (AMD EPYC).", "Together these used 1.9 vCPU-hours."]}}